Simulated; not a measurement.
{"formula": "Sn3As2S6", "space_group": "P-3", "property": "Bader charges", "method": {"name": "r²SCAN+rVV10, with Bader's analysis of the density", "program": "our DFT code", "known_error": "In our tests on over 100 crystals, our DFT code's and VASP's mean charges of an element differed by 0.01 e in the median, and by about 0.3 e at most, in perchlorates, where our DFT code's match a calculation with all the electrons."}, "notes": ["A Bader charge is not an oxidation state: in a salt it's usually smaller, and in an alloy it also counts how the atoms share the space.", "Our own script averages the atoms' charges, and gives any maximum of the density on a bond between two like atoms of a non-metal or metalloid to those atoms.", "The values leave out spin–orbit coupling."], "caution": "The crystal's structure or ground state is in some doubt; see the notes after the results.", "structure": {"cell": {"a": 6.926, "c": 6.605}, "sites": [["Sn", "1a", 0, 0, 0], ["Sn", "2d", "1/3", "2/3", 0.4071], ["As", "2d", "1/3", "2/3", 0.9042], ["S", "6g", 0.0921, 0.3578, 0.7272]], "relaxed_in": "r²SCAN+rVV10", "starting_structure": "a calculated one from the Alexandria database"}, "values": {"mean_charges_e": {"Sn": 1.12, "As": 0.79, "S": -0.82}, "mean_basin_volumes_Å3": {"Sn": 22.6, "As": 20.1, "S": 27.7}}, "ground_state": {"method": "r²SCAN+rVV10", "program": "our DFT code", "energy_above_hull_meV_per_atom": 156, "magnetic_order": "none"}, "notes_on_the_results": {"notes": ["The remaining notes are on the crystal's structure and ground state.", "In r²SCAN+rVV10, a gap as narrow as this crystal's is often half the real one, or less."]}, "run_times": {"this_property": ["Our DFT code, r²SCAN+rVV10 single point with Bader charges (11 atoms, 150 k-points): 25 s on 4 vCPUs (AMD EPYC)."]}}